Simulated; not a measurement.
{"material": "amorphous Hf₀.₆Y₀.₄O₁.₈ on Si", "family": "amorphous insulators on silicon, germanium and other cubic channels", "design": {"channel": "Si", "host": "Hf", "guest": "Y", "share": 0.4, "nitrogen": 0}, "what": "one cell of amorphous Hf₀.₆Y₀.₄O₁.₈", "formula": "Hf21Y14O63", "method": "Quenched from the melt with the learned potential PET-MAD, which also gave the vibrations, and relaxed with its cell in r²SCAN (our DFT code). The gap with vibrations is from one snapshot, so its difference from the gap at rest is noisy. A gap is at Γ. It passes over one filled level for every 20 anions, and up to as many empty ones that are spread over fewer than ten atoms. The optical permittivity is from r²SCAN in VASP.", "check_against_measurements": {"summary": "This method failed its check, against internal photoemission from one group on 12 channels and photoemission from seven groups on silicon. Between channels, a change in the insulator's conduction edge over the channel's valence edge was 0.68 eV off (root mean square), where 0.5 was allowed and predicting no change gives 0.70. A change of insulator was 0.69 eV off for electrons, against 0.64, and 0.87 for holes, against 0.92. Without silica, both were about twice as far off as predicting no change. Against internal photoemission, the conduction edges of insulators other than silica lay 0.5 eV too low on silicon, on average, and 0.5 eV too high on germanium. Barriers for holes were 0.7 eV too high on average, and Al₂O₃'s and HfO₂'s on silicon 0.9 to 2.3 eV too high. Nine of the alloy channels weren't compared, SiGe among them. The channel's gap, which the barrier for electrons subtracts, is unchecked, as are the density, the permittivity and the bonds.", "properties": {}}, "caveats": ["By our own rule, a cell is partly crystallised if its cations' strongest Bragg peak is over half a perfect crystal's. Glassy ones have 0.15 to 0.4 of it, and some lie between.", "The hybrid's gaps of these glasses can miss those of real films by about 2 eV either way. Silica's is 9.9 eV against a measured 8.9 (Afanas'ev and Stesmans, 2000)."], "quench_ps": 13.8, "partly_crystallised": false, "density_g_cm3": 7.684, "optical_permittivity_zz": 4.083, "gap_ev": {"r2scan": 4.6, "hse06": 5.668, "dielectric_dependent_pbe0": 6.374, "dielectric_dependent_pbe0_with_vibrations": 6.262}, "cations": {"Hf": {"anions_around": 6.286, "median_bond_angstrom": 2.109}, "Y": {"anions_around": 7.143, "median_bond_angstrom": 2.308}}, "largest_force_left_ev_angstrom": 0.032, "structure_from_learned_potential": {"lattice_angstrom": [[10.925, 0.0, 0.0], [0.0, 10.925, 0.0], [0.0, 0.0, 10.925]], "sites_fractional": [["Hf", 0.0893, 0.766, 0.4494], ["Hf", 0.638, 0.092, 0.2737], ["Hf", 0.8932, 0.6517, 0.977], ["Y", 0.4482, 0.1308, 0.5354], ["Y", 0.6485, 0.8749, 0.5038], ["O", 0.3207, 0.9892, 0.2058], ["O", 0.4909, 0.7551, 0.4455], ["Hf", 0.6302, 0.6357, 0.8672], ["O", 0.6642, 0.4711, 0.53], ["O", 0.1788, 0.4807, 0.555], ["O", 0.6092, 0.937, 0.1498], ["O", 0.7198, 0.6951, 0.4967], ["O", 0.5414, 0.7326, 0.7385], ["Hf", 0.3649, 0.8847, 0.3539], ["O", 0.1164, 0.9005, 0.0128], ["O", 0.9488, 0.7201, 0.3438], ["O", 0.7512, 0.977, 0.3676], ["O", 0.9501, 0.4515, 0.7138], ["Y", 0.119, 0.5561, 0.7316], ["O", 0.4584, 0.9181, 0.625], ["Y", 0.1003, 0.4313, 0.0961], ["O", 0.2601, 0.7944, 0.5145], ["Hf", 0.862, 0.5705, 0.2811], ["O", 0.0781, 0.1918, 0.4458], ["Y", 0.177, 0.1001, 0.2886], ["O", 0.8001, 0.2113, 0.3063], ["Y", 0.0896, 0.3878, 0.3995], ["Hf", 0.7392, 0.976, 0.0103], ["O", 0.481, 0.2079, 0.1843], ["O", 0.0046, 0.7039, 0.6054], ["O", 0.3067, 0.4321, 0.7688], ["O", 0.894, 0.4628, 0.9792], ["O", 0.3436, 0.311, 0.424], ["O", 0.2041, 0.7603, 0.2837], ["O", 0.7131, 0.446, 0.2879], ["Y", 0.8103, 0.3121, 0.1317], ["Hf", 0.5858, 0.5901, 0.4057], ["O", 0.5975, 0.0622, 0.9161], ["O", 0.5874, 0.1094, 0.6945], ["O", 0.4859, 0.6528, 0.9971], ["Hf", 0.0427, 0.0768, 0.9872], ["O", 0.2455, 0.6571, 0.0162], ["O", 0.0601, 0.9342, 0.3951], ["O", 0.4147, 0.2348, 0.896], ["Hf", 0.5658, 0.2706, 0.8019], ["Hf", 0.3681, 0.536, 0.9186], ["Y", 0.8289, 0.5733, 0.6048], ["Hf", 0.2197, 0.8179, 0.8882], ["O", 0.5458, 0.4685, 0.8521], ["O", 0.944, 0.0007, 0.6103], ["Hf", 0.3094, 0.6304, 0.1921], ["O", 0.8242, 0.2194, 0.5538], ["O", 0.6382, 0.8275, 0.9356], ["O", 0.4973, 0.3138, 0.6428], ["O", 0.0528, 0.1878, 0.7964], ["O", 0.9092, 0.4849, 0.4423], ["Y", 0.0208, 0.8387, 0.1827], ["Y", 0.4096, 0.0715, 0.0356], ["O", 0.1376, 0.9119, 0.7532], ["O", 0.9708, 0.2465, 0.0244], ["O", 0.3325, 0.4436, 0.0721], ["O", 0.7171, 0.6201, 0.0327], ["O", 0.9563, 0.4096, 0.2301], ["O", 0.7323, 0.1294, 0.1075], ["Hf", 0.3498, 0.4079, 0.5824], ["Y", 0.9372, 0.8444, 0.7424], ["Hf", 0.7298, 0.3256, 0.4399], ["O", 0.985, 0.6269, 0.133], ["O", 0.2844, 0.0317, 0.4539], ["O", 0.1965, 0.5096, 0.2695], ["O", 0.8016, 0.6621, 0.7978], ["O", 0.7245, 0.9109, 0.6985], ["O", 0.203, 0.2816, 0.2145], ["O", 0.7587, 0.2735, 0.8285], ["O", 0.4379, 0.7643, 0.2141], ["O", 0.1229, 0.4052, 0.8927], ["O", 0.2751, 0.2025, 0.6625], ["Hf", 0.5511, 0.9287, 0.7883], ["Hf", 0.5985, 0.7514, 0.1229], ["Hf", 0.9377, 0.3356, 0.8511], ["Y", 0.9094, 0.0808, 0.4206], ["O", 0.3808, 0.9156, 0.8922], ["O", 0.8539, 0.8281, 0.061], ["O", 0.0153, 0.0464, 0.1712], ["O", 0.5887, 0.2168, 0.4133], ["O", 0.4368, 0.5619, 0.5496], ["O", 0.687, 0.6782, 0.2651], ["Hf", 0.2352, 0.2594, 0.8329], ["Hf", 0.3756, 0.3476, 0.2417], ["O", 0.5143, 0.9923, 0.3851], ["Hf", 0.3991, 0.7324, 0.6171], ["O", 0.2934, 0.6751, 0.7731], ["Y", 0.7971, 0.1033, 0.7119], ["Y", 0.1427, 0.0593, 0.606], ["O", 0.217, 0.137, 0.9755], ["O", 0.8859, 0.0132, 0.8899], ["O", 0.039, 0.7041, 0.865], ["O", 0.4496, 0.5203, 0.2807]]}, "structure_after_r2scan": {"lattice_angstrom": [[10.907, 0.193, 0.047], [0.193, 10.876, 0.09], [0.047, 0.09, 10.936]], "sites_fractional": [["Hf", 0.0941, 0.7595, 0.4506], ["Hf", 0.6346, 0.0958, 0.2717], ["Hf", 0.8914, 0.6528, 0.9799], ["Y", 0.4429, 0.1333, 0.5344], ["Y", 0.6511, 0.8745, 0.5009], ["O", 0.3195, 0.9874, 0.2027], ["O", 0.492, 0.7596, 0.4469], ["Hf", 0.6302, 0.6344, 0.8678], ["O", 0.6642, 0.4724, 0.5335], ["O", 0.1779, 0.4948, 0.5521], ["O", 0.6008, 0.9439, 0.1442], ["O", 0.7242, 0.6923, 0.4889], ["O", 0.5455, 0.7353, 0.7359], ["Hf", 0.3665, 0.8866, 0.3536], ["O", 0.1167, 0.8954, 0.0167], ["O", 0.9538, 0.7167, 0.3459], ["O", 0.7517, 0.9782, 0.3663], ["O", 0.9557, 0.4482, 0.7134], ["Y", 0.1176, 0.5575, 0.7357], ["O", 0.4565, 0.9236, 0.6248], ["Y", 0.1014, 0.4336, 0.0974], ["O", 0.2573, 0.8052, 0.5221], ["Hf", 0.8639, 0.5723, 0.286], ["O", 0.0747, 0.1894, 0.4425], ["Y", 0.171, 0.0991, 0.2818], ["O", 0.7946, 0.2123, 0.3057], ["Y", 0.0957, 0.3863, 0.4024], ["Hf", 0.7375, 0.9799, 0.0098], ["O", 0.4786, 0.2052, 0.1843], ["O", 0.0049, 0.7033, 0.6076], ["O", 0.3025, 0.4329, 0.767], ["O", 0.8952, 0.4628, 0.9821], ["O", 0.335, 0.3164, 0.4282], ["O", 0.209, 0.7553, 0.2888], ["O", 0.7134, 0.4528, 0.2944], ["Y", 0.8129, 0.3146, 0.1337], ["Hf", 0.5873, 0.592, 0.4041], ["O", 0.5992, 0.0678, 0.9096], ["O", 0.5882, 0.1095, 0.6898], ["O", 0.4845, 0.6532, 0.9952], ["Hf", 0.043, 0.0727, 0.9819], ["O", 0.2459, 0.6546, 0.0164], ["O", 0.0596, 0.9289, 0.3913], ["O", 0.4127, 0.2376, 0.8968], ["Hf", 0.5649, 0.2673, 0.8009], ["Hf", 0.3718, 0.5316, 0.918], ["Y", 0.8298, 0.5703, 0.6055], ["Hf", 0.2261, 0.8179, 0.8923], ["O", 0.5468, 0.4672, 0.8513], ["O", 0.9479, 0.9995, 0.6094], ["Hf", 0.3143, 0.6294, 0.1911], ["O", 0.8196, 0.2163, 0.5519], ["O", 0.6391, 0.8295, 0.9337], ["O", 0.4939, 0.315, 0.6426], ["O", 0.0508, 0.1852, 0.8004], ["O", 0.9132, 0.4846, 0.4445], ["Y", 0.0178, 0.8374, 0.1857], ["Y", 0.4119, 0.0699, 0.0375], ["O", 0.1375, 0.9122, 0.7602], ["O", 0.9683, 0.2419, 0.025], ["O", 0.3407, 0.4424, 0.0742], ["O", 0.7153, 0.6185, 0.0329], ["O", 0.9581, 0.4071, 0.2332], ["O", 0.7317, 0.1326, 0.1061], ["Hf", 0.3494, 0.4176, 0.5817], ["Y", 0.938, 0.842, 0.7427], ["Hf", 0.7221, 0.3239, 0.4405], ["O", 0.9848, 0.6246, 0.1345], ["O", 0.2833, 0.0352, 0.447], ["O", 0.2024, 0.5065, 0.2673], ["O", 0.8019, 0.6579, 0.7996], ["O", 0.7279, 0.9092, 0.6947], ["O", 0.2047, 0.2812, 0.2138], ["O", 0.7583, 0.2749, 0.8252], ["O", 0.4393, 0.7628, 0.2137], ["O", 0.1217, 0.4004, 0.8956], ["O", 0.2731, 0.1951, 0.6638], ["Hf", 0.553, 0.9313, 0.7848], ["Hf", 0.5978, 0.7548, 0.1191], ["Hf", 0.9364, 0.3351, 0.8533], ["Y", 0.909, 0.0789, 0.4191], ["O", 0.3835, 0.9158, 0.8928], ["O", 0.8479, 0.8268, 0.0659], ["O", 0.0115, 0.044, 0.1688], ["O", 0.5805, 0.2224, 0.4097], ["O", 0.4373, 0.5677, 0.5497], ["O", 0.687, 0.6836, 0.2626], ["Hf", 0.2344, 0.2554, 0.8323], ["Hf", 0.3736, 0.348, 0.245], ["O", 0.5135, 0.9945, 0.3828], ["Hf", 0.4, 0.7378, 0.6199], ["O", 0.2968, 0.6754, 0.7745], ["Y", 0.7985, 0.102, 0.7114], ["Y", 0.1459, 0.0523, 0.6031], ["O", 0.2172, 0.1314, 0.975], ["O", 0.8855, 0.0093, 0.8889], ["O", 0.037, 0.7019, 0.8685], ["O", 0.4521, 0.5172, 0.2843]]}, "run_times": ["r²SCAN and HSE06 on the channel's crystal in our DFT code (8 atoms): 26 s on 16 vCPUs (Intel Xeon).", "melt, quench and vibrations of the glass with PET-MAD, 6 runs (98 atoms): 840 to 2,574 s each on 4 vCPUs (AMD EPYC, Intel Xeon).", "r²SCAN relaxation of the glass in our DFT code, 6 runs (98 atoms): 110 to 1,325 s each on 16 vCPUs (AMD EPYC, Intel Xeon).", "levels of the glass in our DFT code, once with HSE06 and twice with dielectric-dependent PBE0, 6 runs (98 atoms): 412 to 1,794 s each on 16 vCPUs (AMD EPYC, Intel Xeon).", "melt and quench of the insulator on the channel with PET-MAD, 10 runs (216 atoms): 438 to 1,717 s each on 16 vCPUs (AMD EPYC, Intel Xeon).", "r²SCAN relaxation of the stack in our DFT code, 10 runs (216 atoms): 121 to 607 s each on 16 vCPUs (AMD EPYC, Intel Xeon)."]}